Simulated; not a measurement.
{"formula": "La3CeCu2O8", "space_group": "P4mm", "property": "magnetic ground state among collinear orders", "method": {"name": "r²SCAN+U (U = 1 eV on Ce)", "program": "dft", "known_error": "On oxides and halides of Ce and uranium we have tested it on only two measured magnets, which are too few to give its error."}, "notes": ["The moments are spins alone, and a site's is that within a sphere whose radius is about 0.4 of its atom's shortest bond.", "The polarisation is averaged over about 0.1 eV.", "r²SCAN binds monovalent Cu in oxides too weakly against divalent Cu and the metal, by about 0.1 eV for each Cu atom in our test against measurement. So it makes Cu₂O unstable against CuO and Cu, though the real one is stable.", "This is the lowest state found from nine collinear starts.", "The moment on Ce is the spin alone, without the orbital moment, which opposes the spin and is usually larger."], "caution": "Some of these results are doubtful; see the notes after them.", "values": {"magnetic_order": "ferromagnetic", "kind_of_order_is_decided_in_this_method": false, "net_moment_μB_per_formula_unit": 0.35, "magnetisation_T": 0.021, "site_moments_μB": {"Ce": 0.37}, "spin_polarisation_at_fermi_level_percent": 68}, "structure": {"cell": {"a": 3.986, "c": 12.359}, "sites": [["La", "1a", 0, 0, 0], ["La", "1a", 0, 0, 0.2921], ["La", "1b", 0.5, 0.5, 0.4994], ["Ce", "1b", 0.5, 0.5, 0.7909], ["Cu", "1a", 0, 0, 0.6555], ["Cu", "1b", 0.5, 0.5, 0.1418], ["O", "2c", 0.5, 0, 0.1403], ["O", "2c", 0.5, 0, 0.3972], ["O", "2c", 0.5, 0, 0.6568], ["O", "2c", 0.5, 0, 0.8876]], "relaxed_in": "r²SCAN+U (U = 1 eV on Ce)", "starting_structure": "a guess, made by putting other elements into another crystal's structure, and relaxing or resizing it with learned potentials"}, "ground_state": {"method": "r²SCAN+U", "program": "dft", "energy_above_hull_meV_per_atom": 22}, "notes_on_the_results": {"notes": ["The magnetic order is undecided, since the lowest states are too close to rank with confidence. One of them has opposed spins and no net moment, and the values are for another.", "The electrons with a U may settle in several states, and this is the lowest that a search found in this cell. The orbitals with a U have less symmetry than the starting structure, and the atoms were free to follow.", "The crystal comes out as a metal with its U, which suits insulators: a U favours moments, and an order of charges or orbitals that would open a gap can be missed."]}}